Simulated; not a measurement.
{"formula": "Bi2WO4(TeO3)2", "space_group": "C2/c", "property": "point defect", "of": {"defect": "Bi vacancy"}, "method": {"name": "HSE06 supercell at one k-point, with the atoms held where r²SCAN+rVV10 left them after a search in PBEsol, and corrected for its size", "program": "VASP 6.6.1, with our DFT code for the band gap and the permittivities, and pydefect 0.10.1 for the correction"}, "notes": ["Charges from +3 to −3 were calculated, in a supercell of 90 atoms whose images lie 10.4 Å apart. There, at one mean-value k-point, away from Γ, VASP relaxed 68 defect structures with PBEsol, and then, with r²SCAN+rVV10, the best at each charge that the defect held. A relaxation stops, often at its first step in the second functional, once it is predicted to gain under 4 meV more in the first or 8 meV in the second, and that gain is counted. One that runs out of steps may have up to 50 meV left. The size correction (after Kumagai and Oba) uses a static permittivity of 17 to 32 by axis.", "At a charge of −1 or above, the vacancy's holes can bond the anions around it in many ways. So further starting structures brought those anions together, or moved one towards the empty site. The most promising new structures, if any, were also relaxed in r²SCAN+rVV10, and count where it finds them clearly lower. A still lower one isn't ruled out.", "Each charge's spin was chosen at a k-point that splits degenerate levels, and in PBEsol unless another came close there, so a higher one may be the true one. Only the nearest neighbours are listed, so longer bonds may be left out.", "In such a compound of Bi and W, HSE06's gap may be too wide as well as too narrow, and the levels' depths err with it.", "The remaining notes are on the crystal's structure and ground state.", "Without spin–orbit coupling, a wide gap in r²SCAN+rVV10 of an oxide of Bi is typically within about 10% of the measured edge of absorption.", "With spin–orbit coupling a gap in r²SCAN+rVV10 is usually too narrow, so it needn't be nearer the real one than the gap without."], "caution": "Some of these results are doubtful; see the notes after them.", "structure": {"cell": {"a": 12.478, "b": 5.584, "c": 12.224, "beta": 91.19}, "sites": [["Bi", "8f", 0.0921, 0.2443, 0.0463], ["W", "4e", 0, 0.8142, 0.25], ["Te", "8f", 0.1928, 0.2682, 0.3581], ["O", "8f", 0.0021, 0.0961, 0.8998], ["O", "8f", 0.0761, 0.3942, 0.4383], ["O", "8f", 0.1101, 0.3849, 0.7409], ["O", "8f", 0.1156, 0.1096, 0.2453], ["O", "8f", 0.2186, -0.0024, 0.4499]], "relaxed_in": "r²SCAN+rVV10", "starting_structure": "a calculated one from the Materials Project"}, "values": {"host_band_gap_eV": 3.9, "stable_charges": [2, 1, -1, -3], "further_charges_may_be_stable": true, "transition_levels": [{"charges": "+2/+1", "above_valence_band_eV": null, "below_conduction_band_eV": null}, {"charges": "+1/-1", "above_valence_band_eV": 1.05, "below_conduction_band_eV": 2.86}, {"charges": "-1/-3", "above_valence_band_eV": 1.12, "below_conduction_band_eV": 2.79}]}, "ground_state": {"method": "r²SCAN+rVV10", "program": "our DFT code", "energy_above_hull_meV_per_atom": 0, "magnetic_order": "none"}, "notes_on_the_results": {"notes": ["VASP then ran HSE06 on seven of the defect's structures and on the perfect cell, with the atoms held. Those are the states that were stable in r²SCAN or might become so, and the hybrid hasn't tested any other charge. The valence-band top is the perfect cell's highest level, moved by r²SCAN's step from its k-point to the true top, and the gap of 3.9 eV is HSE06's by our DFT code. These values leave out spin–orbit coupling, which narrows the ground state's gap by 0.27 eV.", "A hybrid can put a charge's structures and spins in another order than r²SCAN+rVV10 does, and tends to favour bonds between anions. So any other one that r²SCAN+rVV10 had relaxed was to be repeated too, if by r²SCAN+rVV10's differences of energy it would come within 0.2 eV of being stable in HSE06, within 0.5 eV at a charge that HSE06 hadn't yet run, or within 0.8 eV where it has more such bonds than r²SCAN+rVV10's choice. That added two runs, at a charge of +1. For the charge of +1, a state with one more such bond and two unpaired electrons lies 0.26 eV below the first one that HSE06 ran, and takes its place. r²SCAN+rVV10 had put it 0.11 eV above its own choice. Two further states at a charge of +3 were left out, since r²SCAN+rVV10 holds their carriers only loosely. One of them may be stable all the same.", "As the Fermi level rises through the gap, the defect's charge goes from +2 to +1, then −1, then −3. (+1/−1) lies 1.05 eV above the valence-band top and 2.86 eV below the conduction-band bottom. It takes more than one electron at once (negative U), and there the charge 0 lies 0.14 eV higher. (−1/−3) lies 1.12 eV above the valence-band top and 2.79 eV below the conduction-band bottom. It takes more than one electron at once (negative U), and there the charge −2 lies 0.67 eV higher.", "At a charge of −3, its 6 nearest O (at first 2.25 to 2.56 Å away) move by up to 0.2 Å outwards. At a charge of −1, its 6 nearest O (at first 2.25 to 2.56 Å away) move by up to 0.2 Å outwards and 0.2 Å inwards, and two O have formed a bond of 1.46 Å. At a charge of +1, with two unpaired electrons and 96% of the atoms' spin on two O, one O atom nearby moves 1.3 Å towards the site, and then has 1 O at 1.22 Å, while 2 other O atoms move 0.7 to 0.9 Å towards the site. At a charge of +2, with one unpaired electron and 86% of the atoms' spin on two O, one O atom nearby moves 3.1 Å, into the empty site, and then has 2 O at 1.33 to 1.41 Å.", "At a charge of +2, HSE06 leaves a force of 1.9 eV/Å, net of any in the perfect cell, on an atom, so that state might gain up to some tenths of an eV by relaxing.", "The study in r²SCAN has these doubts, which the hybrid hasn't tested. With the Fermi level at the valence-band top, Te on Bi's site and a distant vacancy of Te together cost 1.5 eV less, so there this vacancy may turn into such a pair.", "Separate calculations, on this crystal or similar ones, suggest that, at a charge of +2 or +1, the vacancy may have a lower structure than this search found. So the values that this is estimated to change most aren't given, and others may be off by some tenths of an eV. The other values and notes are for the structures that were found, which may persist behind a barrier that wasn't calculated.", "The remaining notes are on the crystal's structure and ground state.", "The ground state's band edges weren't searched for again with spin–orbit coupling, so its gap with that may be too wide."], "on_the_method": {"known_error": "This sort of defect wasn't checked systematically, but donors' levels deeper than 0.1 eV were 0.3 eV from measured ones on average, and anion vacancies' 0.5 eV."}}, "run_times": {"this_property": ["Our DFT code, r²SCAN single point (30 atoms, 24 k-points): 17 s on 4 vCPUs (AMD EPYC).", "Our DFT code, r²SCAN single point (30 atoms, 108 k-points): 17 s on 16 vCPUs (AMD EPYC).", "Our DFT code, r²SCAN single point with band energies, 2 runs (30 atoms, 24 k-points): 10 s (bands at 44 k-points) and 10 s (bands at 12 k-points) on 16 vCPUs (AMD EPYC).", "Our DFT code, HSE06 single point with band energies (30 atoms, 24 k-points, bands at 1 k-point): 2.9 min on 16 vCPUs (AMD EPYC).", "Our DFT code, r²SCAN single point with band energies (30 atoms, 60 k-points, bands at 4 k-points): 19 s on 16 vCPUs (Intel Xeon).", "Our DFT code, r²SCAN DFPT Γ-point phonons, permittivity and Born charges with their ground state (30 atoms, 24 k-points, further k-points of its own for the field's response): 1.8 min on 16 vCPUs (Intel Xeon).", "pydefect, finite-size charge corrections, 91 runs: 2 to 4 s each on 4 vCPUs, summing to 3.5 min.", "Its runs, timed or not, include those on the perfect crystal, and the semilocal search for the defect's structures."]}}